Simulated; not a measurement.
{"formula": "C12H11IN2S", "space_group": "Cc", "property": "band gap under pressure", "method": {"name": "r²SCAN+rVV10, from cells of slightly less and more volume with the shape and atoms relaxed, at 0 K", "program": "dft", "known_error": "In our tests of r²SCAN on nine mostly stiff crystals without moments, the gap's dE/d ln V was on average 1.0 eV from the measured one and its dE/dP 7 meV per GPa, though a soft crystal's error per GPa can be many times that."}, "notes": ["Its molecules, chains or layers are only weakly bound to one another, so the modulus, and any slope per GPa, is rough.", "The slopes leave out spin–orbit coupling, which can change them.", "The remaining notes are on the crystal's structure and ground state.", "In a crystal of molecules, the gap in r²SCAN+rVV10 was typically 35 to 45% narrower than by G₀W₀ in our tests.", "With spin–orbit coupling a gap in r²SCAN+rVV10 is usually too narrow, so it needn't be nearer the real one than the gap without."], "caution": "Some of these results are doubtful; see the notes after them.", "structure": {"cell": {"a": 6.217, "b": 29.583, "c": 7.286, "beta": 115.3}, "sites": [["C", "4a", 0, 0.0055, 0], ["C", "4a", -0.0012, 0.294, 0.1442], ["C", "4a", 0.0508, 0.4759, 0.9407], ["C", "4a", 0.0619, 0.3784, 0.0955], ["C", "4a", 0.0714, 0.2559, 0.0853], ["C", "4a", 0.0938, 0.4783, 0.4346], ["C", "4a", 0.1871, 0.3969, 0.9984], ["C", "4a", 0.2074, 0.3228, 0.9777], ["C", "4a", 0.233, 0.4444, 0.9788], ["C", "4a", 0.3179, 0.4635, 0.4618], ["C", "4a", 0.401, 0.3635, 0.7965], ["C", "4a", 0.4592, 0.4597, 0.0108], ["H", "4a", 0.0399, 0.2211, 0.1102], ["H", "4a", 0.0855, 0.1472, 0.3805], ["H", "4a", 0.1036, 0.0644, 0.5501], ["H", "4a", 0.1749, 0.0175, 0.0243], ["H", "4a", 0.3088, 0.3418, 0.6648], ["H", "4a", 0.3532, 0.4279, 0.4514], ["H", "4a", 0.3956, 0.2019, 0.7309], ["H", "4a", 0.3963, 0.3978, 0.7434], ["H", "4a", 0.3748, 0.0361, 0.4133], ["H", "4a", 0.4525, 0.046, 0.908], ["H", "4a", 0.4766, 0.1065, 0.6817], ["N", "4a", 0.0769, 0.3322, 0.0809], ["N", "4a", 0.2764, 0.3615, 0.9253], ["S", "4a", 0.2399, 0.2662, 0.9505], ["I", "4a", 0.234, 0.1435, 0.9569]], "relaxed_in": "r²SCAN+rVV10", "starting_structure": "a measured one from the Crystallography Open Database"}, "values": {"gap_slope_with_pressure_meV_per_GPa": 16.3, "gap_slope_with_log_volume_eV": -0.18, "least_direct_gap_slope_with_log_volume_eV": -0.2, "hydrostatic_bulk_modulus_GPa": 11.2}, "ground_state": {"method": "r²SCAN+rVV10", "program": "dft", "energy_above_hull_meV_per_atom": 228, "band_gap_eV": 3.17, "band_gap_with_spin_orbit_eV": 2.98, "magnetic_order": "none"}, "notes_on_the_results": {"notes": ["With 2% less and more volume (steps of 0.02 in ln V), and the shape and atoms relaxed, the pressure changes by +0.24 and −0.21 GPa, which is a bulk modulus of 11.2 GPa. Each 1% of volume changes a by 0.31%, b by 0.23% and c by 0.40%, and the angles too.", "The r²SCAN+rVV10 gap changes by +2 meV when squeezed and by −5 meV when stretched, so dE/d ln V is −0.18 eV and dE/dP is 16.3 meV per GPa. The two sides differ, so that slope is rough.", "The gap stays direct, so the least direct gap has nearly the same slope.", "A slope of under 1 eV in the volume is within the method's error, so even its sign is unsure.", "The remaining notes are on the crystal's structure and ground state.", "Its volume ends 5% smaller than in the measured structure from which it began. The calculation leaves out thermal and zero-point expansion."]}, "run_times": {"this_property": ["r²SCAN+rVV10 relaxation in a fixed cell, 9 runs (54 atoms, 72 k-points): from 35 s (1 step) to 4.8 min (9 steps) on 16 vCPUs (Intel Xeon), summing to 17 min.", "r²SCAN+rVV10 single point with band energies, 3 runs (54 atoms): from 30 s (24 k-points, bands at 28 k-points) to 36 s (24 k-points, bands at 27 k-points) on 16 vCPUs (Intel Xeon), summing to 1.7 min.", "Together these used 5.1 vCPU-hours."]}}